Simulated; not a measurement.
{"formula": "La7Y3", "space_group": "Immm", "property": "orbital make-up of the electronic states", "method": {"name": "r²SCAN, with Löwdin's projections of the states", "program": "our DFT code", "known_error": "In our tests on 61 crystals, our DFT code and VASP agreed within 0.05 eV on a centre and 1 point on a share nine times in ten, but another choice of orbitals often changes a share by 10 to 60% of itself, and typically moves a centre by 0.1 eV, or by 0.3 for an early metal's d and 0.7 for a metal's p."}, "notes": ["Our DFT code projects the states on free atoms' orbitals, made orthogonal by Löwdin's method, and our own script averages over energy, so counts and shares are approximate.", "The remaining notes are on the crystal's structure and ground state.", "r²SCAN can give a metal moments that are too large, or that the real one lacks, and can choose the wrong order."], "caution": "Some of these results are doubtful; see the notes after them.", "structure": {"cell": {"a": 5.687, "b": 7.34, "c": 17.719}, "sites": [["La", "2a", 0, 0, 0], ["La", "4j", 0.5, 0, 0.3008], ["La", "8l", 0, 0.2448, 0.3947], ["Y", "2d", 0.5, 0, 0.5], ["Y", "4i", 0, 0, 0.1996]], "relaxed_in": "r²SCAN", "starting_structure": "a calculated one from the Alexandria database"}, "values": {"filled_shells": null, "shares_at_the_fermi_level_percent": null}, "ground_state": {"method": "r²SCAN", "program": "our DFT code", "energy_above_hull_meV_per_atom": 57, "magnetic_order": "antiferromagnetic"}, "notes_on_the_results": {"notes": ["A run for this analysis departs from the ground state's: a moment differs by 0.26 μB. So one of the two isn't converged, or they are in different states. For that reason its figures, which follow, don't count as the crystal's values. Filled states per atom, of the shells that this analysis covers, with their centre, and in brackets their mean energies around the 10% and the 90% mark: La 5d, 2.4 electrons at −0.89 eV (−1.79 to −0.17); La 4f, 0.1 electrons at −0.50 eV (−1.26 to −0.06); Y 4d, 1.8 electrons at −0.77 eV (−1.53 to −0.13). Energies are from the Fermi level, and states are counted down to −12 eV, or −17 for La 5d and Y 4d. A shell may have gaps between its marks, and a little weight in a distant band can pull either one far out. The d shells of La and Y are wide enough to take in part of their neighbours' states, so their counts can be too high. The f shell of La is empty in the free atom, so what is counted in it is mixed in from other states, and depends much on the projection.", "A run for this analysis departs from the ground state's: a moment differs by 0.26 μB. So one of the two isn't converged, or they are in different states. For that reason its figures, which follow, don't count as the crystal's values. States at the Fermi level, per eV and per atom of each element: La 5d 1.218, La 4f 0.126 and Y 4d 1.181. So the states there are 60% La 5d, 6% La 4f, 25% Y 4d and 9% in other orbitals. The d shells of La and Y are wide enough to take in part of their neighbours' states, so their shares can be too high. The f shell of La is empty in the free atom, so its share depends much on the projection. All the states, of both spins, per eV and atom: 1.426 at the Fermi level. Below it they average 1.548 over 0.3 eV and 1.480 over 1.5 eV, and above it 1.674 and 1.739. Within 1.5 eV of the Fermi level, and averaged over about 0.1 eV, that density is highest (2.37) at +1.35 eV. It is lowest (1.19) at −1.45 eV.", "The remaining notes are on the crystal's structure and ground state.", "The crystal's relaxation began in space group C2/m with 10 atoms in the primitive cell, and ended within 0.03 Å of the higher symmetry of space group Immm.", "In its magnetic order, a distortion shifts atoms by up to 0.05 Å, which is averaged out in the structure that is given."]}, "run_times": {"this_property": ["Our DFT code, r²SCAN single point with density of states, 2 runs (20 atoms, 7×7×7 k-mesh, 12×12×12 k-mesh for the density of states, spin-polarised): 81 min to 3.5 h each on 16 vCPUs.", "Our DFT code, r²SCAN single point with density of states, 2 runs (20 atoms, 10×10×10 k-mesh, 12×12×12 k-mesh for the density of states, spin-polarised): 82 min to 4.5 h each on 32 vCPUs.", "Together these used 264 vCPU-hours."]}}